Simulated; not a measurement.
{"formula": "Mg2FePt9", "space_group": "P4/mmm", "property": "altermagnetism and spin splitting", "method": {"name": "r²SCAN", "program": "dft", "known_error": "Its classing of a given order agreed with a second analysis for all 137 antiferromagnets in our tests, so it is as sure as the calculated order and structure."}, "notes": ["The values leave out spin–orbit coupling.", "The remaining notes are on the crystal's structure and ground state.", "r²SCAN puts the magnetic metals Cr, Fe and Co too low in energy beside many of their compounds, so one that has been made can seem unstable, most of all where that element is among its competing phases.", "r²SCAN can give a metal moments that are too large, or that the real one lacks, and can choose the wrong order."], "structure": {"cell": {"a": 3.916, "c": 11.725}, "sites": [["Mg", "2g", 0, 0, 0.3327], ["Fe", "1a", 0, 0, 0], ["Pt", "1c", 0.5, 0.5, 0], ["Pt", "2e", 0, 0.5, 0.5], ["Pt", "2h", 0.5, 0.5, 0.3318], ["Pt", "4i", 0, 0.5, 0.162]], "relaxed_in": "r²SCAN", "starting_structure": "a calculated one from the Alexandria database"}, "values": {"is_altermagnet": false, "largest_spin_moment_within_a_sphere_μB": 3.55}, "ground_state": {"method": "r²SCAN", "program": "dft", "energy_above_hull_meV_per_atom": 1, "magnetic_order": "antiferromagnetic"}, "notes_on_the_results": {"notes": ["In the calculated order, spins are parallel out to 11.08 Å, and opposed in all of the Fe–Fe pairs at 11.72 Å and in none at 11.75 Å. The real crystal's pattern can be another.", "It isn't an altermagnet, since a translation takes one spin's atoms to the other's, which makes the two spins' bands the same at every k-point. None of the orders that were searched is one."]}}